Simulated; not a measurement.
{"formula": "PbO", "space_group": "P4/nmm", "property": "the electronic and static permittivities, Born charges and optical vibrations at Γ", "method": {"name": "the dielectric response, starting from the crystal as relaxed in PBE0", "program": "our DFT code", "run_in": "PBE0", "as_run": ["Our DFT code calculated the response to a field and the vibrations at Γ by perturbation theory in PBE0, for the relaxed crystal."], "by_quantity": ["birefringence: PBE0, of the electrons alone, at long wavelengths; in size", "refractive index: PBE0, of the electrons alone, at long wavelengths"], "in_general": "Perturbation theory gives the electronic permittivity and, except in most magnets, the Born charges. Where it can't take the ground state's functional, another stands in. Harmonic vibrations give the ions' part. Against measurements, r²SCAN's electronic permittivity was typically 5% off (HSE06's 2%), at worst 31% high or 66% low, and the top frequency 3%. Across 120 crystals, r²SCAN's static permittivity was typically 4% off below 20, and 21% above. Our DFT code gives the electrons' response and force constants. A repeat uses VASP. Our own scripts take slopes where runs give only forces or Berry phases, impose symmetry and sum rules, find the modes, and apply Gonze and Lee's formulas."}, "notes": ["Our DFT code calculated the response to a field and the vibrations at Γ by perturbation theory in PBE0, for the relaxed crystal."], "values": {"electronic_permittivity": 4.89, "static_permittivity": 13.7, "refractive_index": 2.212, "birefringence": 0.07, "lowest_optical_vibration_at_Γ_in_cm⁻¹": 82, "highest_vibration_at_Γ_without_the_longitudinal_shift_in_cm⁻¹": 429, "highest_vibration_at_Γ_with_the_longitudinal_shift_in_cm⁻¹": 502}, "structure": {"origin_choice": 2, "cell": {"a": 3.978, "c": 5.594}, "sites": [["Pb", "2c", 0.25, 0.25, 0.2111], ["O", "2a", 0.75, 0.25, 0]], "relaxed_in": "PBE0", "starting_structure": "a measured one from the Crystallography Open Database"}, "notes_on_the_results": {"notes": ["Electronic permittivity ε∞, with the ions held: 5.00 in the plane of a and b and 4.69 along c, with a mean of 4.89. Well below the gap and above the vibrations, the mean gives a refractive index of 2.212, and the birefringence is 0.070, with the lower index for a field along c.", "Born charges in e, as means over directions: Pb +2.76 (principal values +2.06, +3.11 and +3.11), O −2.76 (principal values −3.11, −3.11 and −2.06).", "Static permittivity, with the ions free and the cell held: 17.3 in the plane of a and b and 6.42 along c, with a mean of 13.7. Of the 8.76 that the ions add to the mean, 8.19 comes from the vibration at 243 cm⁻¹ (kinetic energy 93% O). The polar vibrations' mean frequency, weighted by what each adds and taken over inverse squares, is 249 cm⁻¹.", "Optical vibrations at Γ, without the longitudinal shift, in cm⁻¹: 82 (×2), 152, 243* (×2), 346, 414 (×2), 429*. Those marked * are infrared-active. The lowest one's kinetic energy is 100% Pb, and the highest one's 93% O. With the field that a long polar wave brings, the highest frequency in any direction is 502 cm⁻¹."]}, "run_times": {"this_calculation": ["Our DFT code, PBE0 DFPT Γ-point phonons with their ground state (4 atoms, 245 k-points): 5.3 min on 16 vCPUs (Intel Xeon).", "Our DFT code, PBE0 single point (4 atoms, 64 k-points): 8 s on 16 vCPUs (Intel Xeon).", "Our DFT code, PBE0 DFPT permittivity and Born charges with their ground state, 2 runs (4 atoms): 37 s (64 k-points) and 5.8 min (245 k-points) on 16 vCPUs.", "Together these used 3.2 vCPU-hours."]}}